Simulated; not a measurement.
{"material": "amorphous Zr₅₇Si₃₅Al₈", "family": "amorphous metals", "design": {"base": "Zr", "second": "Si", "second_percent": 35, "third": "Al", "third_percent": 8, "fourth": null, "fourth_percent": 0}, "nominal_atomic_percent": {"Al": 8.0, "Si": 35.0, "Zr": 57.0}, "method": "One cell of this glass, which learned potentials quenched from the melt and DFT then relaxed. One cell's values scatter about the glass's. So fast a quench leaves more disorder than a real glass has, and the composition may really crystallise or unmix. VASP then calculated the cells in r²SCAN at one k-point, without spin. A cell counts as relaxed if no force is over 0.15 eV/Å. For the moduli, our DFT code relaxed the atoms of this cell further, to a tolerance of 0.01 eV/Å, in r²SCAN at one k-point, at VASP's volume and with spin treated as in VASP. No atom moved by more than 0.03 Å. Our DFT code then relaxed the atoms again under each of six strains, at ±1%. A cell gives no moduli if an atom then moves by over 0.15 Å. One k-point is coarse for a metal, so a finer mesh could move the moduli either way. The moduli are Voigt's averages, an upper bound. Neighbours are counted within the mean of their solid-angle shells, and their means are over the atoms. The mean bond length averages each kind of bond's median. The formation energy is from the elements' crystals and molecules, whose runs had their own cutoff and k-meshes, with no correction.", "check_against_measurements": {"summary": "Against measurements on amorphous metals, this method's mean error, and its root-mean-square error in a change, were: density 3% high and 9% (31 cases); Young's modulus 9% low and 17% (58 cases, and 2 with no value). Over amorphous materials of all sorts, they were 1% high and 2% for 50 bond lengths, and 1% high and 13% for 53 coordination numbers. No formation energy or thermal conductivity was compared. Magnetisations were compared almost only for alloys rich in Fe, Co and Ni. The spins start parallel, so a dilute alloy can keep a moment here and really be no ferromagnet, as Co₄₅Y₅₅ did, with 0.12 T. Moduli for which DFT relaxed the atoms under strain, as here, weren't compared with measurements. In those that were, a learned potential proposed how the atoms shift, which relaxes them less fully, and so gives stiffer values. So this record's method is probably further below measured moduli, on average, than that comparison shows.", "properties": {"density": {"bar": "missed, with an error in a change of 9%, against a bar of 5.5% and 80% for predicting no change", "least_change_taken_as_resolved": "10%"}, "Young's modulus": {"bar": "unchecked", "least_change_taken_as_resolved": "22%"}}}, "atoms_in_the_cell": {"Al": 8, "Si": 35, "Zr": 57}, "density_g_per_cm3": 5.515, "youngs_modulus_gpa": 123.888, "mean_coordination": 11.84, "mean_bond_length_angstrom": 3.019, "formation_energy_ev_per_atom": -0.594, "bulk_modulus_gpa": 118.477, "shear_modulus_gpa": 46.725, "failures": [], "structure_from_the_learned_potential": {"cubic_cell_side_angstrom": 12.445, "positions_angstrom": {"Al": [[2.759, 7.03, 6.649], [8.759, 8.632, 1.076], [11.513, 6.949, 9.284], [6.868, 9.652, 8.549], [6.234, 7.105, 8.511], [9.276, 11.198, 6.117], [10.634, 1.094, 9.834], [10.335, 3.114, 11.573]], "Si": [[2.864, 10.351, 9.732], [6.481, 2.11, 2.568], [10.491, 4.988, 1.212], [2.344, 9.358, 5.745], [2.768, 4.026, 2.286], [1.819, 6.351, 9.967], [2.851, 7.352, 4.206], [8.668, 12.339, 1.577], [3.666, 11.78, 2.427], [12.382, 5.31, 4.805], [10.97, 7.272, 0.703], [1.287, 0.675, 5.347], [1.041, 0.458, 12.217], [2.47, 3.038, 8.741], [5.127, 1.321, 11.442], [3.776, 3.238, 10.805], [6.474, 2.062, 6.134], [5.045, 3.9, 6.225], [11.45, 3.661, 6.164], [10.293, 8.991, 5.047], [7.777, 3.87, 11.932], [9.022, 3.197, 5.943], [5.847, 11.712, 3.758], [8.033, 3.331, 9.627], [4.262, 12.083, 7.94], [8.254, 5.926, 5.277], [9.001, 8.137, 8.91], [10.471, 11.727, 3.476], [10.936, 1.583, 2.729], [8.005, 10.817, 12.068], [3.276, 7.984, 0.721], [0.286, 10.621, 0.404], [5.312, 6.72, 0.039], [11.095, 12.028, 7.768], [6.971, 7.496, 3.5]], "Zr": [[10.431, 6.35, 6.702], [7.661, 5.972, 1.173], [6.452, 11.689, 6.438], [5.643, 11.292, 10.375], [5.954, 5.056, 10.511], [1.319, 8.498, 8.402], [5.428, 6.522, 5.694], [9.812, 6.983, 3.345], [0.804, 12.414, 2.601], [10.533, 9.124, 11.171], [3.317, 1.872, 6.634], [0.074, 3.059, 1.119], [2.837, 4.825, 4.986], [0.854, 2.905, 4.035], [0.838, 5.038, 7.66], [10.815, 0.176, 0.124], [1.554, 11.483, 7.563], [9.098, 5.891, 10.612], [6.026, 0.015, 1.147], [0.987, 8.235, 11.839], [11.003, 1.124, 5.421], [5.396, 3.665, 0.834], [8.145, 10.203, 3.437], [5.562, 2.129, 8.797], [5.734, 9.23, 1.263], [11.362, 9.419, 2.36], [3.054, 10.853, 12.401], [2.794, 5.305, 12.267], [3.941, 5.248, 8.393], [8.167, 0.944, 4.193], [9.052, 11.07, 9.437], [0.795, 6.197, 2.274], [6.813, 4.177, 4.023], [0.256, 1.811, 7.786], [8.621, 1.273, 7.762], [3.444, 11.602, 5.145], [2.094, 9.445, 2.774], [7.869, 8.47, 6.198], [4.073, 8.037, 10.461], [12.122, 5.399, 11.479], [10.218, 4.021, 3.717], [0.653, 2.726, 10.698], [7.235, 8.309, 11.075], [4.211, 1.905, 3.776], [2.825, 0.652, 10.0], [10.575, 3.899, 8.748], [7.914, 1.149, 11.253], [4.56, 6.3, 2.576], [7.371, 4.669, 7.501], [0.277, 7.793, 5.092], [11.036, 9.359, 7.673], [5.036, 9.18, 4.438], [3.047, 1.733, 0.796], [4.375, 9.289, 7.523], [0.126, 11.271, 10.117], [12.432, 10.738, 5.163], [8.762, 2.623, 1.478]]}}, "structure_relaxed_by_dft": {"cubic_cell_side_angstrom": 12.443, "positions_angstrom": {"Al": [[2.769, 7.024, 6.663], [8.786, 8.461, 0.98], [11.528, 6.923, 9.264], [6.964, 9.681, 8.5], [6.236, 7.104, 8.489], [9.264, 11.213, 6.094], [10.648, 1.105, 9.872], [10.297, 3.134, 11.608]], "Si": [[2.915, 10.359, 9.681], [6.293, 1.984, 2.714], [10.518, 5.023, 1.245], [2.355, 9.35, 5.772], [2.696, 4.101, 2.263], [1.786, 6.343, 9.916], [2.894, 7.343, 4.236], [8.613, 12.398, 1.576], [3.629, 11.705, 2.452], [12.352, 5.332, 4.816], [11.077, 7.291, 0.692], [1.34, 0.705, 5.295], [1.041, 0.426, 12.211], [2.455, 3.02, 8.719], [5.088, 1.251, 11.444], [3.769, 3.205, 10.811], [6.598, 2.136, 6.203], [5.088, 3.93, 6.337], [11.432, 3.664, 6.171], [10.306, 8.974, 5.024], [7.722, 3.861, 11.944], [9.011, 3.165, 5.954], [5.87, 11.894, 3.821], [8.035, 3.329, 9.651], [4.257, 12.083, 7.951], [8.199, 5.96, 5.246], [9.014, 8.088, 8.903], [10.502, 11.753, 3.429], [10.916, 1.593, 2.705], [8.096, 10.776, 12.153], [3.309, 7.966, 0.717], [0.321, 10.575, 0.389], [5.279, 6.683, 0.016], [11.111, 12.044, 7.762], [6.982, 7.554, 3.502]], "Zr": [[10.419, 6.36, 6.66], [7.549, 5.862, 1.267], [6.457, 11.749, 6.452], [5.724, 11.283, 10.37], [5.919, 5.036, 10.488], [1.321, 8.544, 8.359], [5.447, 6.541, 5.668], [9.772, 6.983, 3.307], [0.802, 12.397, 2.584], [10.593, 9.163, 11.18], [3.379, 1.912, 6.589], [0.073, 3.066, 1.123], [2.879, 4.801, 4.998], [0.776, 2.95, 4.017], [0.848, 5.074, 7.646], [10.804, 0.095, 0.138], [1.539, 11.518, 7.543], [9.113, 5.951, 10.736], [5.979, 12.383, 1.154], [1.006, 8.182, 11.795], [11.019, 1.124, 5.402], [5.378, 3.635, 0.894], [8.159, 10.228, 3.326], [5.538, 2.124, 8.815], [5.786, 9.172, 1.207], [11.388, 9.416, 2.402], [3.078, 10.879, 12.364], [2.786, 5.32, 12.234], [3.93, 5.244, 8.407], [8.234, 0.974, 4.203], [9.122, 11.101, 9.516], [0.754, 6.176, 2.281], [6.776, 4.085, 4.073], [0.27, 1.823, 7.757], [8.664, 1.276, 7.839], [3.49, 11.598, 5.179], [2.091, 9.414, 2.764], [7.87, 8.486, 6.142], [4.048, 8.004, 10.428], [12.141, 5.364, 11.491], [10.202, 4.031, 3.74], [0.604, 2.664, 10.686], [7.182, 8.28, 11.041], [3.778, 1.834, 3.607], [2.802, 0.656, 10.012], [10.558, 3.92, 8.775], [7.887, 1.15, 11.305], [4.586, 6.291, 2.598], [7.439, 4.707, 7.523], [0.304, 7.799, 5.044], [11.011, 9.39, 7.653], [5.034, 9.242, 4.32], [3.041, 1.73, 0.769], [4.437, 9.301, 7.489], [0.149, 11.275, 10.101], [0.019, 10.735, 5.165], [8.638, 2.622, 1.541]]}}, "run_times": ["tight r²SCAN relaxation in our DFT code, 6 runs (100 atoms): 16 to 31 s each on 16 vCPUs (AMD EPYC, Intel Xeon).", "r²SCAN relaxations in our DFT code at a strain of each sign, 27 runs (100 atoms): 31 to 164 s each on 16 vCPUs (AMD EPYC, Intel Xeon)."]}